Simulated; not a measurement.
{"formula": "Na2Zn(SO4)2·4H2O", "space_group": "P2_1/c", "property": "orbital make-up of the electronic states", "method": {"name": "r²SCAN, with Löwdin's projections of the states", "program": "our DFT code", "known_error": "In our tests on 61 crystals, our DFT code and VASP agreed within 0.05 eV on a centre and 1 point on a share nine times in ten, but another choice of orbitals often changes a share by 10 to 60% of itself, and typically moves a centre by 0.1 eV, or by 0.3 for an early metal's d and 0.7 for a metal's p."}, "notes": ["Our DFT code projects the states on free atoms' orbitals, made orthogonal by Löwdin's method, and our own script averages over energy, so counts and shares are approximate.", "A shell's centre is the mean energy of the middle 80% of its filled states, over all its element's atoms, and its marks are the means around their 10% and 90% points. Its count includes its share of the bonds, so a formally empty shell has one too.", "What a shell has below the lowest energy that is counted, as in the 2s bands of N, O and F, is left out, so its count can be short.", "In our tests against measurement (in arXiv:1505.05245 and arXiv:2007.11150), r²SCAN put the d states of Zn and Cd 1.6 to 3.2 eV too high.", "Energies are from the valence-band top, and states are counted down to −12 eV, or −17 for Zn 3d. A shell may have gaps between its marks, so its centre is a mean and needn't be a level. Weight in a distant band can pull a mark far out, and the centre too.", "The shares of the highest filled and the lowest empty state are means over any states that are degenerate with them. Those within 0.3 eV can differ, since a flatter band nearby can outweigh that state.", "The remaining notes are on the crystal's structure and ground state.", "The gap in r²SCAN is typically 20 to 30% too narrow, by our tests."], "caution": "Some of these results are doubtful; see the notes after them.", "values": {"filled_shells": {"Zn 3d": {"electrons_per_atom": 10.0, "centre_eV": -3.57, "lower_mark_eV": -5.1, "upper_mark_eV": -1.6}, "H 1s": {"electrons_per_atom": 0.4, "centre_eV": -6.99, "lower_mark_eV": -8.3, "upper_mark_eV": -4.1}, "S 3p": {"electrons_per_atom": 1.2, "centre_eV": -5.76, "lower_mark_eV": -6.6, "upper_mark_eV": -3.6}, "O 2p": {"electrons_per_atom": 5.0, "centre_eV": -3.05, "lower_mark_eV": -7.0, "upper_mark_eV": -0.2}}, "shares_within_0.3_eV_of_the_valence_band_top_percent": {"O 2p": 96, "Zn 3d": 3, "the rest": 1}, "shares_within_0.3_eV_of_the_conduction_band_bottom_percent": {"H 1s": 15, "O 2p": 3, "the rest": 81}, "shares_of_the_highest_filled_state_percent": {"O 2p": 91, "Zn 3d": 7, "the rest": 1}, "shares_of_the_lowest_empty_state_percent": {"H 1s": 15, "O 2p": 2, "the rest": 83}}, "structure": {"cell": {"a": 5.468, "b": 8.221, "c": 11.028, "beta": 99.56}, "sites": [["Na", "4e", 0.1214, 0.0728, 0.3639], ["Zn", "2a", 0, 0, 0], ["H", "4e", 0.2205, 0.6375, 0.3421], ["H", "4e", 0.2372, 0.7231, 0.0125], ["H", "4e", 0.233, 0.0531, 0.8189], ["H", "4e", 0.3253, 0.6969, 0.6378], ["S", "4e", 0.3791, 0.213, 0.6369], ["O", "4e", 0.1226, 0.5364, 0.3349], ["O", "4e", 0.1755, 0.7155, 0.5773], ["O", "4e", 0.2145, 0.0839, 0.5795], ["O", "4e", 0.3224, 0.1297, 0.0729], ["O", "4e", 0.3569, 0.2291, 0.7695], ["O", "4e", 0.3563, 0.673, 0.8692]], "relaxed_in": "r²SCAN", "starting_structure": "a measured one from the Crystallography Open Database"}, "ground_state": {"method": "r²SCAN", "program": "our DFT code", "energy_above_hull_meV_per_atom": 0, "magnetic_order": "none"}, "notes_on_the_results": {"notes": ["The rest of the states lies in shells that aren't named, such as most elements' outer s, or in no orbital, as between the atoms. At the conduction-band bottom it is so large that the named shells are a poor description. Most metals' empty p shells aren't projected on, so their neighbours' counts and shares take in part of that weight."]}, "run_times": {"this_property": ["Our DFT code, r²SCAN single point with density of states (50 atoms, 45 k-points, 385-point k-mesh for the density of states): 56 s on 16 vCPUs (AMD EPYC)."]}}